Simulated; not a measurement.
{"formula": "Na2TlAcBr6", "space_group": "R3", "property": "effective masses", "method": {"name": "r²SCAN+rVV10 without spin–orbit coupling or phonons, as the bare bands' conductivity masses, averaged over each edge's carriers at 300 K", "program": "The DFT code and BoltzTraP2 26.3.1"}, "notes": ["A carrier's mass is the harmonic mean over directions.", "The distance to the next band is the least at one k-point, among the states within 0.1 eV of the edge.", "Spin–orbit coupling on its heavy atoms can change the masses markedly.", "Coordinates of k are in the reciprocal axes of the conventional cell.", "The remaining notes are on the crystal's structure and ground state.", "Without spin–orbit coupling, the gap in r²SCAN+rVV10 of a halide of Tl or Pb is typically about 10% too narrow.", "With spin–orbit coupling a gap in r²SCAN+rVV10 is usually too narrow, so it needn't be nearer the real one than the gap without."], "caution": "Some of these results are doubtful; see the notes after them.", "structure": {"cell": {"a": 7.667, "c": 20.152}, "sites": [["Na", "3a", 0, 0, 0], ["Na", "3a", 0, 0, 0.4907], ["Tl", "3a", 0, 0, 0.2079], ["Ac", "3a", 0, 0, 0.6907], ["Br", "9b", 0.0195, 0.3203, 0.0879], ["Br", "9b", 0.0129, 0.6031, 0.255]], "relaxed_in": "r²SCAN+rVV10", "starting_structure": "a calculated one from the Alexandria database"}, "values": {"electron_mass_mₑ": 1.8, "electron_masses_by_direction_mₑ": {"in the ab plane": 1.7, "along c": 1.9}, "electron_density_of_states_mass_mₑ": 1.6, "effective_density_of_conduction_states_at_300_K_per_cm3": 5.1e+19, "conduction_bottom_at": "zone-boundary point k = (0, 0, 1.5)", "distance_to_the_next_conduction_band_eV": 0.35, "hole_mass_mₑ": 4.4, "hole_masses_by_direction_mₑ": {"in the ab plane": 3.3, "along c": 14}, "hole_density_of_states_mass_mₑ": 6.8, "effective_density_of_valence_states_at_300_K_per_cm3": 4.4e+20, "valence_top_at": "zone-boundary point k = (0, 0, 1.5)", "distance_to_the_next_valence_band_eV": 0.6}, "ground_state": {"method": "r²SCAN+rVV10", "program": "dft", "energy_above_hull_meV_per_atom": 81, "magnetic_order": "none"}, "notes_on_the_results": {"on_the_method": {"known_error": "We have no test on bands as narrow as its holes', whose masses depend strongly on the functional, and whose real carriers often hop as small polarons."}}, "run_times": {"this_property": ["r²SCAN+rVV10 single point with band energies (10 atoms, 3×3×3 k-mesh, bands at 35 k-points): 63 s on 4 vCPUs (Intel Xeon).", "r²SCAN+rVV10 single point with band energies, 3 runs (10 atoms, 3×3×3 k-mesh): from 61 s (bands at 320 k-points) to 74 s (bands at 250 k-points) on 16 vCPUs (Intel Xeon), summing to 3.4 min.", "BoltzTraP2, band interpolation and Boltzmann transport (10 atoms, 4 bands, 261 irreducible k-points): 3 s on 4 vCPUs (Intel Xeon).", "Together these used 58 vCPU-minutes."]}}